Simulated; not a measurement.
{"formula": "Cs2TlZrOF5", "space_group": "I4mm", "property": "Bader charges", "method": {"name": "r²SCAN, with Bader's analysis of the density", "program": "our DFT code", "known_error": "In our tests on over 100 crystals, our DFT code's and VASP's mean charges of an element differed by 0.01 e in the median, and by about 0.3 e at most, in perchlorates, where our DFT code's match a calculation with all the electrons."}, "notes": ["A Bader charge is not an oxidation state: in a salt it's usually smaller, and in an alloy it also counts how the atoms share the space.", "Our own script averages the atoms' charges, and gives any maximum of the density on a bond between two like atoms of a non-metal or metalloid to those atoms.", "The values leave out spin–orbit coupling.", "The remaining notes are on the crystal's structure and ground state.", "The gap of a halide in r²SCAN is typically 25 to 35% too narrow, by our tests.", "With spin–orbit coupling a gap in r²SCAN is usually too narrow, so it needn't be nearer the real one than the gap without."], "structure": {"cell": {"a": 6.73, "c": 9.439}, "sites": [["Cs", "4b", 0, 0.5, 0], ["Tl", "2a", 0, 0, 0.231], ["Zr", "2a", 0, 0, 0.7653], ["O", "2a", 0, 0, 0.9657], ["F", "2a", 0, 0, 0.5378], ["F", "8c", 0.2155, 0.2155, 0.7417]], "relaxed_in": "r²SCAN", "starting_structure": "a calculated one from the Materials Project"}, "values": {"mean_charges_e": {"Cs": 0.91, "Tl": 0.84, "Zr": 2.73, "O": -1.29, "F": -0.82}, "mean_basin_volumes_Å3": {"Cs": 36.8, "Tl": 28.1, "Zr": 10.1, "O": 18.7, "F": 16.6}}, "ground_state": {"method": "r²SCAN", "program": "our DFT code", "energy_above_hull_meV_per_atom": 27, "magnetic_order": "none"}, "run_times": {"this_property": ["Our DFT code, r²SCAN single point with Bader charges (10 atoms, 192 k-points): 22 s on 4 vCPUs (Intel Xeon)."]}}